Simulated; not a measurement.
{"formula": "Ag2CdGeTe3Se", "space_group": "Cm", "property": "surface energy and band edges", "of": {"face": "(1 1 -1)", "terminations": ["half a plane of Te, with Cd at 0.69 Å beneath it as cut", "half a plane of Te, with Ag at 0.43 Å beneath it as cut"]}, "method": {"name": "r²SCAN+rVV10 on a slab", "program": "dft"}, "notes": ["The cut leaves half of one plane on each side, and a face that ends in a whole plane can have very different values.", "The cut breaks 3.5 Cd–Te (2.84 to 2.85 Å), 2.3 Ag–Se (2.61 Å), 2.3 Ag–Te (2.73 to 2.78 Å) and 1.2 Ge–Te (2.60 Å) bonds per nm², for the two new faces together.", "The slab's two sides differ, so its energy and stress are their means, and any pair of numbers is in the order of the terminations.", "The slab is bare and stoichiometric. A learned potential (PET-OMat) chose its cut and starting positions, from which r²SCAN+rVV10 relaxed it, with its middle held.", "The values leave out spin–orbit coupling.", "The remaining notes are on the crystal's structure and ground state.", "The ground state's two gaps alone don't show whether spin–orbit coupling has inverted the bands.", "r²SCAN+rVV10 puts Cu's and Ag's filled d levels too high, so such a compound's gap is typically 0.6 to 1.1 eV too narrow, and can close.", "With spin–orbit coupling a gap in r²SCAN+rVV10 is usually too narrow, unless the bands are inverted, so it needn't be nearer the real one than the gap without."], "caution": "Some of these results are doubtful; see the notes after them.", "structure": {"cell": {"a": 8.714, "b": 8.848, "c": 7.561, "beta": 124.39}, "sites": [["Ag", "4b", 0, 0.2339, 0], ["Cd", "2a", 0.5094, 0, 0.4776], ["Ge", "2a", 0.0196, 0, 0.4802], ["Te", "2a", 0.6554, 0, 0.2217], ["Te", "4b", 0.1229, 0.234, 0.7317], ["Se", "2a", 0.1312, 0, 0.2537]], "relaxed_in": "r²SCAN+rVV10", "starting_structure": "a calculated one from the Open Quantum Materials Database", "slab": {"atoms": 64, "thickness_A": 22.1, "surface_cell": {"a": 7.65, "b": 11.66, "gamma": 103.0}}}, "values": {"mean_surface_energy_J_per_m2": null, "ionisation_energy_eV": null, "electron_affinity_eV": null}, "ground_state": {"method": "r²SCAN+rVV10", "program": "dft", "energy_above_hull_meV_per_atom": 27, "magnetic_order": "none"}, "notes_on_the_results": {"notes": ["More than 3.5 Å below the face, neighbouring atoms move 0.7 Å against each other as the slab relaxes, so it may no longer be a piece of this crystal. So its figures are unreliable, and none is given as a value."], "on_the_method": {"known_error": "None applies, since it gives no value."}}, "run_times": {"this_property": ["The learned potential PET-OMat, first guess at the structure, which DFT may not use (8 atoms): 13 s on 4 vCPUs (AMD EPYC).", "The learned potential PET-OMat, screening and relaxations of candidate slabs, 4 runs (at most 128 atoms): from 46 s (1 face) to 5.8 min (13 faces) on 16 vCPUs (AMD EPYC), summing to 8.8 min.", "r²SCAN+rVV10 single point, 30 runs: from 22 s (24 atoms, 9 k-points, cell with vacuum) to 6.4 min (64 atoms, 40 k-points, cell with vacuum) on 16 vCPUs (AMD EPYC), summing to 65 min.", "r²SCAN+rVV10 single point, 3 runs (8 atoms): from 24 s (150 k-points) to 30 s (140 k-points) on 4 vCPUs (AMD EPYC), summing to 79 s.", "r²SCAN+rVV10 relaxation in a fixed cell, 11 runs (cell with vacuum): from 55 s (24 atoms, 9 k-points, 7 steps) to 6.5 min (64 atoms, 8 k-points, 14 steps) on 16 vCPUs (AMD EPYC), summing to 30 min.", "r²SCAN+rVV10 single point with band energies, 3 runs (cell with vacuum): from 92 s (32 atoms, 20 k-points, bands at 20 k-points) to 4.6 min (64 atoms, 12 k-points, bands at 17 k-points) on 16 vCPUs (AMD EPYC), summing to 10 min.", "r²SCAN+rVV10 single point with band energies (8 atoms, 75 k-points, bands at 1 k-point): 15 s on 4 vCPUs (AMD EPYC).", "HSE06 single point with band energies, 2 runs (8 atoms, 75 k-points): 58 s (bands at 3 k-points) and 58 s (bands at 5 k-points) on 16 vCPUs (AMD EPYC).", "HSE06 single point, 2 runs: 3.2 min (8 atoms, 75 k-points) and 16 min (24 atoms, 9 k-points, cell with vacuum) on 16 vCPUs.", "Together these used 36 vCPU-hours.", "These runs were for 7 cuts of its faces together."]}}